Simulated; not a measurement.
{"formula": "K4B10O15(OH)4", "space_group": "C2/c", "property": "point defect", "of": {"defect": "B vacancy", "site": ["B", "8f", 0.036, 0.34, 0.83]}, "method": {"name": "r²SCAN supercell at one k-point, searched from several starting structures in PBEsol, corrected for its size, and set against HSE06's band edges", "program": "VASP 6.6.1, with our DFT code for the band edges and the permittivity, and pydefect 0.10.1 for the correction"}, "notes": ["Only the nearest neighbours are listed, so longer bonds may be left out.", "The remaining notes are on the crystal's structure and ground state.", "The gap in r²SCAN is typically 20 to 30% too narrow, by our tests."], "caution": "Some of these results are doubtful; see the notes after them.", "structure": {"cell": {"a": 18.021, "b": 6.852, "c": 13.239, "beta": 95.19}, "sites": [["K", "8f", 0.0611, 0.1333, 0.4326], ["K", "8f", 0.2162, 0.3907, 0.347], ["H", "8f", 0.0625, 0.3428, 0.2239], ["H", "8f", 0.1684, 0.0912, 0.8451], ["B", "8f", 0.036, 0.34, 0.83], ["B", "8f", 0.0828, 0.1569, 0.6879], ["B", "8f", 0.109, 0.3909, 0.9977], ["B", "8f", 0.1303, 0.1645, 0.1453], ["B", "8f", 0.2259, 0.4038, 0.0993], ["O", "4e", 0, 0.5392, 0.25], ["O", "8f", 0.019, 0.2063, 0.6299], ["O", "8f", 0.0731, 0.4598, 0.9104], ["O", "8f", 0.0887, 0.2327, 0.0495], ["O", "8f", 0.0939, 0.2267, 0.233], ["O", "8f", 0.0957, 0.2191, 0.7866], ["O", "8f", 0.136, 0.0474, 0.6455], ["O", "8f", 0.1739, 0.4949, 0.0317], ["O", "8f", 0.2049, 0.0123, 0.8883], ["O", "8f", 0.2089, 0.2414, 0.1503]], "relaxed_in": "r²SCAN", "starting_structure": "a measured one from the Crystallography Open Database"}, "values": {"stable_charges": null, "transition_levels": null, "formation_energy_with_fermi_level_at_valence_band_top_eV": null, "formation_energy_with_fermi_level_in_mid_gap_eV": null}, "ground_state": {"method": "r²SCAN", "program": "our DFT code", "energy_above_hull_meV_per_atom": 0, "magnetic_order": "none"}, "notes_on_the_results": {"notes": ["Charges from +3 to −3 were calculated, in a supercell of 148 atoms whose images lie 9.6 Å apart. There, at one mean-value k-point, away from Γ, VASP relaxed 55 defect structures with PBEsol, and then, with r²SCAN, the best at each charge that the defect held. A relaxation stops, often at its first step in the second functional, once it is predicted to gain under 4 meV more in the first or 8 meV in the second, and that gain is counted. One that runs out of steps may have up to 50 meV left. The size correction (after Kumagai and Oba) uses a static permittivity of 4.8 to 5.6 by axis. Of three sites it is on the one that is lowest at a charge of −3, by 0.81 and 1.07 eV in PBEsol. Its other charges were started only there, and on another site its levels may differ. Of the five sites that B has, only three were calculated.", "The band edges are HSE06's, by our DFT code, 7.0 eV apart. Aligned by the mean electrostatic potential, HSE06's valence-band top lies 0.85 eV below r²SCAN's, and its conduction-band bottom 0.30 eV above r²SCAN's, whose gap is 5.85 eV with the supercell's settings. Unless it is said below, a deep level stays put while those edges move, so its depth changes by that edge's shift.", "The defect's levels aren't settled, since at a charge of +2 a run didn't finish or didn't settle.", "The study goes on without counting those runs of the defect, so none of the numbers below is settled. That leaves no calculated state at a charge of +2, though one there may be stable. It may lie far lower, so any formation energy below may be far too high, and any charge beyond those that were calculated is a guess. As the Fermi level rises through the gap, the defect's charge goes from +1 to 0, then −1, then −3. (+1/0) lies 1.97 eV above the valence-band top and 5.04 eV below the conduction-band bottom. (0/−1) lies 2.44 eV above the valence-band top and 4.57 eV below the conduction-band bottom. (−1/−3) lies 4.36 eV above the valence-band top and 2.65 eV below the conduction-band bottom. It takes more than one electron at once, but there the charge −2 lies 0.03 eV higher, so near that a negative U isn't shown.", "At a charge of −3, its 4 nearest O (at first 1.45 to 1.51 Å away) move by 0.2 to 0.7 Å outwards. At a charge of −1, one O atom nearby moves 2.5 Å, into the empty site, and then has 1 O at 1.46 Å and 1 B at 1.56 Å, while one other O atom moves 1.6 Å. At a charge of 0, with one unpaired electron and 77% of the atoms' spin on two O, one O atom nearby moves 1.7 Å, and then has 2 B at 1.38 to 1.47 Å, while one other O atom moves 1.1 Å, and two O have formed a bond of 1.35 Å. At a charge of +1, one O atom nearby moves 1.9 Å, and then has 2 B at 1.40 Å, while one other O atom moves 1.5 Å, and 3 atoms have between them formed 2 O–O bonds of 1.41 to 1.50 Å.", "Formation energy, not settled: 3.76 eV with the Fermi level in mid-gap (2.85 eV at the valence-band top and −5.05 eV at the conduction-band bottom), under the conditions of growth that favour the defect most, with a chemical potential, counted from the element at 0 K, of −5.07 eV for B, in equilibrium with O₂ gas at 1000 K and 1 bar, solid K₂B₄O₇ from the Materials Project and solid K₂B₄O₅(OH)₄. Under the conditions that favour it least, it costs 1.49 eV more. Where the energy is below zero, the defect would form until it had moved the Fermi level.", "At a charge of −3 the defect can capture a hole from the valence-band top, which frees 4.34 eV. Its luminescence isn't settled, since its levels aren't, so these numbers are only for information. The atoms then move, by 6.7 amu^½ Å in mass-weighted distance, and give 1.08 eV to phonons, so the emission peaks at 3.26 eV. Of that relaxation, 0.37 eV is the correction for the cell's size, mostly for the ions' polarisation beyond it. The motion and its forces are only those within the cell. By the forces that set off that motion, the phonons' mean energy is 97 meV, and so the Huang–Rhys factor is 11. That makes the band 0.76 eV wide at half its height in the cold, and 0.78 eV at 300 K. The two states' parabolas cross 2.4 eV up, which is the classical barrier to capture without light. Any error in HSE06's gap passes into these energies. This capture is at the level (−2/−3), 4.34 eV above the valence-band top and 2.67 eV below the conduction-band bottom. That isn't among the levels above, since the state at a charge of −2 misses being stable by 0.03 eV where it comes nearest. In that state, with one unpaired electron and 82% of the atoms' spin on two O, its 4 nearest O (at first 1.45 to 1.51 Å away) move by 0.2 to 0.5 Å outwards.", "It didn't settle on every site, so a lower one may have been missed. At a charge of −1 or above, the vacancy's holes can bond the anions around it in many ways. So further starting structures brought those anions together, or moved one towards the empty site. The most promising new structures, if any, were also relaxed in r²SCAN, and count where it finds them clearly lower. A still lower one isn't ruled out."], "on_the_method": {"known_error": "This sort of defect wasn't checked systematically, but donors' levels deeper than 0.1 eV were 0.4 eV from measured ones on average, and anion vacancies' 0.6 eV; formation energies were 0.5 eV off for Schottky and Frenkel pairs, nearly all in halides, and a like calculation of neutral oxygen vacancies was 0.8 eV off."}}, "run_times": {"this_property": ["Our DFT code, r²SCAN single point (74 atoms, 15 k-points): 25 s on 16 vCPUs (Intel Xeon).", "Our DFT code, HSE06 single point with band energies (74 atoms, 9 k-points, bands at 1 k-point): 3.9 min on 32 vCPUs (Intel Xeon).", "Our DFT code, r²SCAN single point with band energies (74 atoms, 30 k-points, bands at 4 k-points): 21 s on 16 vCPUs (Intel Xeon).", "Our DFT code, r²SCAN DFPT Γ-point phonons, permittivity and Born charges with their ground state (74 atoms, 15 k-points, further k-points of its own for the field's response): 6.8 min on 16 vCPUs (Intel Xeon).", "pydefect, finite-size charge corrections, 62 runs: 1 to 5 s each on 4 vCPUs (AMD EPYC), summing to 3.6 min.", "Its runs, timed or not, include those on the perfect crystal, and any on an element, but not those behind its hull of competing phases."]}}